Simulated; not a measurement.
{"step": "IrCl(CO)3* → Ir(CO)3* + Cl*", "covered_by": "Cl*, 6 in the cell, or 5.9 a nm²", "face": "IrAl(110)", "about": "Part of a network of reactions for the thermal atomic layer deposition of IrAl on itself. The slab was cut from the crystal at rev-vdW-DF2's lattice (a = 3.006 Å), and is 6.5 Å thick, with its lowest 50% of atoms held and Al and Ir outermost. In rev-vdW-DF2 it had the lowest surface energy, by only 1 to 3%, of 8 endings of 5 low-index faces that aren't polar, each in its smallest cell, at chemical potentials midway between those of the film's equilibria with its two neighbouring solids. In rev-vdW-DF2's tests of this slab with Cl, CO and an adatom, a finer k-mesh than the energies' moved an energy of adsorption by up to 0.04 eV (2.2%), a wider cell (where the site was the same) by 0.02 eV (1.0%), and more held layers by 0.08 eV (4.1%), where the percentages are of those energies' mean size.", "method": "Plane-wave PAW DFT in our DFT code. rev-vdW-DF2 made the structures and vibrations, from starts that learned potentials proposed, and r²SCAN+rVV10, optB88-vdW and RPBE are single points on those structures. optB88-vdW is close kin to rev-vdW-DF2, so their agreement shows little. RPBE has no dispersion, so it binds large fragments too weakly, to the slab and to each other. A star marks what is adsorbed. Energies are electronic, with no zero-point energy unless they say so. PET-MAD ran with D3 dispersion. The slab is Al32Ir32, with its lowest 32 atoms held, in a cell of 1.02 nm² by 25 Å, with a dipole correction. Its k-mesh is 2×2 shifted for structures and 3×3 for energies, which are extrapolated from a Gaussian smearing of 0.2 eV. Each energy had a search for lower electronic states. rev-vdW-DF2's also tested for a magnet, and the other methods have spin only where it found one. In a bond or a structure the slab's atoms are marked (s) and the layer's (l), and z is from the slab's highest atom under the layer alone. Atoms count as bonded within 1.22 times the sum of their covalent radii plus 0.1 Å, and hollows of different stacking aren't told apart. Wavenumbers are with the slab held still, so by the reduced mass the stretch of a bond to one of its atoms is too low, by up to about half where that atom is much the lighter. The layer is held still too, so the stretch of a heavy atom's bond to one of its light atoms can be several times too low. The layer's copies are spectators, and whatever the equation names is added to them. Every structure has that same count, which stay whole on the slab but are arranged anew, and its energy is taken against the layer alone, as its own search arranged it, which needn't be the lowest way. What is added can squeeze the spectators into the rest of a small cell, which can cost more than on a wide face at this coverage. Only a metal atom that is added, bare or in a complex, may bond to spectators, and not if one of its ligands is their like. Any other bond to one counts as another species, and so as another step. Whether such a layer would form, or last at a process's temperature, isn't tested here. Each reactant and product is at its lowest found, in a cell of its own with the whole layer. But IrCl(CO)3* was sought by landing the free molecule, so a lower form may lie behind a barrier. A path may pass through such a form, and the values still count from the given one.", "the_layer_alone_in_rev-vdW-DF2": {"copies_by_their_bonds": {"Cl to 1 Al and 1 Ir": 4, "Cl to 2 Al and 1 Ir": 2}}, "search": "The learned potential PET-MAD began 18 scans and 40 guesses with the bonds half made, tried tops in 64 further arrangements of the spectators, and refined the lowest. DFT tried 1 of its lowest paths, and a lower one may exist. Moves between sites, of the spectators too, are taken to be faster than the step.", "known_errors": ["Against 15 barriers of small molecules on Ru, Rh, Ir and NiAl, derived from measurements (three are those of functionals that match molecular beams, one of them RPBE), the mean absolute error was 0.41 eV (46% of the mean size) in rev-vdW-DF2, 0.50 (55%) in r²SCAN+rVV10, 0.35 (39%) in optB88-vdW and 0.16 (18%) in RPBE. On average rev-vdW-DF2 put the 7 from the gas 0.56 eV (77%) too low, the 5 splittings on the surface 0.29 eV (31%) too low and the 3 recombinations 0.28 eV (22%) too high. In rev-vdW-DF2, 29 differences between them of over 0.2 eV (0.87 on average) were 58% off, and 86% had the right sign. So rev-vdW-DF2 missed our pass mark (0.2 eV and 25%, with differences under 50% off and 85% right in sign). RPBE met it. Trends between faces are barely tested. No measured case had a halogen, a precursor or a large ligand, or was on Mo or a silicide.", "In all 26 whole reactions that were checked against tabulated enthalpies (of metal halides, carbonyls and RuO₄), all four methods put the way from the gaseous precursor to the film too far uphill, by a mean 1.6 to 1.9 eV a molecule (47% to 57% of the mean size). Their spread doesn't show this error, and how it's shared among the steps is unknown.", "That check is of clean faces. Among spectators only two values were checked, water's binding among O on Ru and CO's barrier to burning among O on Rh (with 0.44 of a layer, against the measured 0.5), and the mean absolute error was 0.18 eV (20% of the mean size) in rev-vdW-DF2, 0.33 (37%) in r²SCAN+rVV10, 0.18 (21%) in optB88-vdW and 0.27 (30%) in RPBE. These are too few for a pass.", "A lower arrangement may exist. A fragment that is no step's reactant has seldom had such a start.", "Of 161 random states and tops on covered faces, a search twice as long from another seed found one lower by over 0.1 eV for 29 (18%), by 1.12 eV at most, and only a higher one for 25. It found one for 1 of the 2 that had none.", "In 14 random cases with no spin in the narrower cells, VASP's r²SCAN+rVV10 gave the saddles' heights over their two ends within 0.008 eV of this program's on average (1.0% of their mean size), and 0.04 eV at worst."], "outcome": "On the lowest proposed path DFT found no saddle, and its start relaxed straight to the products. The top is no stationary point: DFT relaxed it with its reacting coordinates held where PET-MAD's path was highest, and with springs on any other bond within the adsorbate that was about to part.", "top_above_the_reactants_eV": {"covered": {"r²SCAN+rVV10": 0.54, "optB88-vdW": 0.62, "RPBE": 0.46}}, "top_above_the_free_molecule_eV": {"covered": {"r²SCAN+rVV10": -1.83, "optB88-vdW": -1.55, "RPBE": 0.59, "signs": "differ, but only by RPBE's"}}, "entrance": "PET-MAD pressed the molecule through the layer onto the slab and lifted it off in several ways, and DFT relaxed only the highest point of the lowest one or two, with the height of its centre held and springs that keep its bonds from stretching far, which can raise it. A point whose layer then moved by over 0.8 Å is passed over, so the easiest way in may be lower. It lay 4.6 Å from the slab, and at -0.35 eV against the free molecule in rev-vdW-DF2. So no clear barrier over the gas was seen, but the potential may hide one further in. The layer moved by up to 0.4 Å in that relaxation, so a point further in may lie higher.", "rates": {"about": "By transition-state theory, at kT/h over the highest in free energy of the top and the two sides, with no tunnelling, diffusion or count of equivalent paths. Where two fragments meet, a constant is per site, and is to be multiplied by both coverages. The adsorbate's atoms vibrate harmonically on a rigid slab, with imaginary modes and those under 50 cm⁻¹ raised to that, which understates the entropy of what is loosely bound. They leave out the layer's own vibrations and the entropy of its arrangements. The products apart have no energy here, so no rise to them is counted.", "°C": [200, 300, 400], "forward": {"rev-vdW-DF2_zero_point_change_to_the_top_eV": -0.02, "rev-vdW-DF2_prefactor_over_the_top_at_300_°C_per_s": "1.2e+13", "log10_rate_constant_per_s": {"rev-vdW-DF2": [7.0, 8.1, 8.9], "r²SCAN+rVV10": [7.5, 8.5, 9.2], "optB88-vdW": [6.6, 7.8, 8.6], "RPBE": [8.3, 9.2, 9.8], "range": [1.7, 1.4, 1.2], "range_without_RPBE": [0.9, 0.7, 0.6]}}, "from_the_gas": {"about": "Of an ideal gas that is trapped at every collision, and then either leaves or takes this step, on 15 sites a nm². It assumes a free way to where the path begins, which may be a ready hole in the layer, so the real chance may be orders of magnitude lower.", "collisions_per_site_and_s_at_10_Pa": [4600.0, 4200.0, 3800.0], "log10_chance_per_collision_if_the_way_in_is_free": {"rev-vdW-DF2": [0.0, 0.0, 0.0], "r²SCAN+rVV10": [0.0, 0.0, 0.0], "optB88-vdW": [0.0, 0.0, 0.0], "RPBE": [-13.1, -11.8, -10.9], "range": [13.1, 11.8, 10.9], "range_without_RPBE": [0.0, 0.0, 0.0]}}}, "in_rev-vdW-DF2": {"apart": {"IrCl(CO)3*": "Ir to 1 Al and 2 Ir; C to 1 Ir (×2); Cl to 1 Al and 1 Ir"}, "along_the_path": {"top": {"eV_against_the_top_on_the_structures_mesh": 0.0, "parting_Ir1–Cl8_Å": 2.83, "bonded": "Ir to 1 Al and 1 Ir; C to 1 Ir; Cl to 1 Al and 1 Ir"}, "after": {"eV_against_the_top_on_the_structures_mesh": -0.26, "parting_Ir1–Cl8_Å": 3.3, "bonded": "Ir to 1 Al and 2 Ir; C to 1 Ir; Cl to 1 Al and 1 Ir"}}, "at_the_top": {"bonds_to_the_slab_Å": {"Ir1–Al(s)": [2.5], "Ir1–Ir(s)": [2.86], "C4–Ir(s)": [2.02], "Cl8–Ir(s)": [2.46], "Cl8–Al(s)": [2.66]}, "own_bonds_Å": {"Ir1–C2": 1.9, "C2–O3": 1.15, "Ir1–C4": 2.04, "C4–O5": 1.18, "Ir1–C6": 1.9, "C6–O7": 1.15}, "bader_charge_e": -0.81, "bader_charges_e": {"Ir1": 0.12, "C2": 1.01, "O3": -1.07, "C4": 0.8, "O5": -1.09, "C6": 1.02, "O7": -1.07, "Cl8": -0.52}, "work_function_eV": {"the_layer_alone": 5.52, "with_it": 5.49}, "wavenumbers_cm-1": "25i 52 64 72 86 96 108 121 135 144 233 268 345 372 408 427 451 453 474 497 571 1795 2005 2046", "to_the_nearest_spectators_Å": ["O5–Cl(l) 2.89", "O5–Cl(l) 2.91", "C6–Cl(l) 3.02"], "structure_Å": "Ir1 0.00 0.00 1.97; C2 0.17 -1.41 3.22; O3 0.24 -2.19 4.06; C4 -2.04 0.08 1.86; O5 -2.76 0.04 2.80; C6 0.22 1.29 3.34; O7 0.38 1.99 4.23; Cl8 2.74 0.72 1.91; Al(s) 0.81 0.21 -0.39; Ir(s) -1.92 0.17 -0.15; Al(s) 2.46 2.66 0.11; Ir(s) 3.43 0.14 -0.38; Cl(l) -4.46 2.13 1.74; Cl(l) -4.69 -1.93 1.86; Cl(l) -1.11 3.55 1.83"}}, "notes": ["On the clean face's lowest proposed path DFT found no saddle, as it only falls towards the products, so there is no top to compare.", "In RPBE the reactant lies above the free molecule at this structure, so barriers and rates from that state mean little there."], "doubts": ["Some of these results are doubtful; see the notes after them."], "notes_on_the_results": {"doubts": ["In rev-vdW-DF2 1 of 7 starts of IrCl(CO)3* didn't stay as they were. The lowest of those became Ir(CO)3* + Cl*, 0.43 eV above the given state, which may be short-lived.", "In rev-vdW-DF2 4 of 5 starts of IrCl(CO)3* on the clean face didn't stay as they were. The lowest of those became Ir(CO)3* + Cl*, 0.40 eV below the given state, which may be short-lived.", "On PET-MAD 47 of 112 starts of IrCl(CO)3* on the clean face broke up, so it may split as it lands. Its state is only the lowest that stayed whole."]}, "run_times": ["a search for a fragment's layers with the learned potential PET-MAD (80 atoms): 2,032 s on 16 vCPUs (AMD EPYC).", "anneals by molecular dynamics, and relaxations with a learned potential, and not DFT (70 atoms): 112 s on one shared H100.", "relaxations with a learned potential, and not DFT (70 atoms): 2 s on one shared H100.", "rev-vdW-DF2 relaxation of a slab in our DFT code, 5 runs (70 atoms): 52 to 163 s each on 16 vCPUs (AMD EPYC, Intel Xeon).", "rev-vdW-DF2 single point on a slab in our DFT code, with a search for lower electronic states, 4 runs (70 to 78 atoms): 19 to 252 s each on 16 vCPUs (AMD EPYC).", "a search for a fragment's poses with the learned potential PET-MAD (72 atoms): 858 s on 16 vCPUs (AMD EPYC).", "a search for a step's saddles with the learned potential PET-MAD, 2 runs (72 to 78 atoms): 881 to 1,171 s each on 16 vCPUs (AMD EPYC, Intel Xeon).", "a search for a fragment's poses among spectators with the learned potential PET-MAD (78 atoms): 526 s on 16 vCPUs (AMD EPYC).", "rev-vdW-DF2 search for a saddle and its ends in our DFT code, with the learned potential PET-MAD choosing the steps (78 atoms): 560 s on 16 vCPUs (AMD EPYC).", "r²SCAN+rVV10 single point on a slab in our DFT code, with a search for lower electronic states, 2 runs (70 to 78 atoms): 141 to 500 s each on 16 vCPUs (AMD EPYC, Intel Xeon).", "optB88-vdW single point on a slab in our DFT code, with a search for lower electronic states, 2 runs (70 to 78 atoms): 80 to 97 s each on 16 vCPUs (Intel Xeon).", "RPBE single point on a slab in our DFT code, with a search for lower electronic states, 2 runs (70 to 78 atoms): 34 to 37 s each on 16 vCPUs (AMD EPYC, Intel Xeon).", "rev-vdW-DF2 force constants of an adsorbate by finite differences in our DFT code, 2 runs (78 atoms): 283 to 384 s each on 16 vCPUs (AMD EPYC, Intel Xeon)."]}